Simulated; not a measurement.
{"formula": "Al3O3N", "space_group": "R-3m", "property": "spin–orbit splittings at the band edges", "method": {"name": "r²SCAN with spin–orbit coupling", "program": "dft", "known_error": "In our tests on 11 semiconductors with no atom heavier than tellurium, r²SCAN's split-off energies were typically 5% under the measured ones (in Carrier and Wei, arXiv:cond-mat/0403409), while its gaps are usually too narrow, and its spin splittings have had only one test against measurement (Sakano et al., arXiv:1205.3005)."}, "notes": ["The bands, and so the gap, were made self-consistent with spin–orbit coupling, with no atom moved.", "The crystal has an inversion, which with time reversal keeps every level twofold, so no band's spins are split.", "The remaining notes are on the crystal's structure and ground state.", "The gap in r²SCAN is typically 20 to 30% too narrow, by our tests."], "values": {"r²SCAN_gap_without_the_coupling_eV": 4.99, "r²SCAN_gap_with_the_coupling_eV": 4.99, "valence_top_at": "Γ", "conduction_bottom_at": "Γ", "valence_spin_splitting_meV": 0, "valence_spin_splitting_coefficient_α_eV_Å": 0, "conduction_spin_splitting_meV": 0, "conduction_spin_splitting_coefficient_α_eV_Å": 0}, "structure": {"cell": {"a": 5.617, "c": 13.954}, "sites": [["Al", "3a", 0, 0, 0], ["Al", "6c", 0, 0, 0.3675], ["Al", "9d", 0.5, 0, 0.5], ["O", "18h", 0.1579, 0.8421, 0.0826], ["N", "6c", 0, 0, 0.2376]], "relaxed_in": "r²SCAN", "starting_structure": "a calculated one from the Materials Project"}, "ground_state": {"method": "r²SCAN", "program": "dft", "energy_above_hull_meV_per_atom": 57, "magnetic_order": "none"}, "notes_on_the_results": {"notes": ["Without the coupling, neither edge is a threefold level that lies clear of the other bands, so no split-off energy is given."]}, "run_times": {"this_property": ["r²SCAN+SOC single point with band energies (14 atoms, 4×4×4 k-mesh, with a search for the band edges over many further k-points): 5 s on 16 vCPUs (AMD EPYC)."]}}